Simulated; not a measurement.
{"title": "Selective deposition: a molecule's loss from a full layer of SiMe₃(NMe₂) [(dimethylamino)trimethylsilane] on Cu₂O(100) with 5.6 bridging OH per nm² (a model of copper's native oxide), by H₂O [water]", "notation": "A star marks what is bound to the surface. Where an atom or a bond is called the face's, it may be the layer's.", "scope": "Only a few sorts of loss were searched, and “the by-product” is whatever leaves the layer. No other isomer of what leaves was searched.", "series": [{"series": "Selective deposition: a molecule's loss from a layer of SiMe₃(NMe₂) [(dimethylamino)trimethylsilane] on each surface, by H₂O [water]", "what_changes": "the surface"}, {"series": "Selective deposition: a molecule's loss from a layer of each inhibitor on Cu₂O(100) with 5.6 bridging OH per nm² (a model of copper's native oxide), by H₂O [water]", "what_changes": "the inhibitor"}, {"series": "Selective deposition: a molecule's loss from a layer of SiMe₃(NMe₂) [(dimethylamino)trimethylsilane] on Cu₂O(100) with 5.6 bridging OH per nm² (a model of copper's native oxide), by each co-reactant", "what_changes": "the co-reactant"}], "method": {"slab": "The slab was cut from the bulk crystal, with 4 planes of Cu, and an H on each outer O of both sides, so that every Cu is Cu(I) with two bonds. The whole slab was relaxed, and its lower half then held. Three anneals of 1.5 ps from 550 K in r²SCAN+rVV10 found no lower form. It carries a layer of SiC₃H₉ from SiMe₃(NMe₂), held by Si–O bonds, in place of some of the face's H (SiMe₃(NMe₂) + H* → SiC₃H₉* + C₂H₇N), with 4 in the cell, or 2.8 per nm². Learned potentials proposed that packing, and it's full by our own criterion. For each sort of loss up to three molecules were tried, from the half that the potential finds better held (or the nearest pairs, for a disulfide), and the easiest is given. A weaker one may go sooner, and the last ones later. For this record DFT relaxed all but the 56 held atoms of the slab's 168 (Cu₆₄Si₄C₁₂H₄₈O₄₀), in a periodic cell of 11.96 by 11.96 Å at 90° (1.43 nm²) that is 27.5 Å high.", "dft": "Plane-wave PAW DFT, with a cutoff of 540 eV (around which the plane waves fade out), the Γ point alone, Gaussian smearing of 0.01 eV and a dipole correction. Each gas is one molecule in a box, at the same cutoff. Structures were converged on r²SCAN+rVV10's own forces, to 0.03 eV/Å unless a doubt says otherwise, by our optimiser, in which a learned potential only chooses the next point. Each energy is then a single point with a search for lower electronic states, magnetic ones included. The values in HSE06-D3(BJ), optB88-vdW and rev-vdW-DF2 are such single points on r²SCAN+rVV10's structures, and not those methods' own minima or saddles. ωB97M-V was run only where r²SCAN+rVV10 gives the slab a gap of over 1.2 eV in all the states concerned.", "search_for_poses": "The bound state is the lowest unreacted one that the searches for reactions met, so only places near the reacting sites were tried.", "search_for_reactions": "The sorts of reaction were chosen by rule, from the molecule's groups and the face's sites. Each was searched with the potential PET-MAD (PET-MAD-S 1.6, learned from r²SCAN without spin), with D3(BJ) added, from many docked starts at a few sites of each kind, by climbing from half-made bonds and by driving them. DFT followed the likeliest paths of the likeliest sorts, going by their tops and by how firmly their products are held. A product is its own path's, and a lower one may lie at another site. A saddle has a negative curvature in DFT, and was followed down on both sides. No barrier was searched for between the gas, the bound state and a path's own start. A lower path, or another reaction altogether, may exist.", "warnings": "The optimiser's points go through the program's interface for dynamics, which can warn of a trajectory's energy whenever the search jumps to an unrelated structure. A real change of electronic state at a given structure shows against its single point, and is then listed as a doubt.", "states": "All of these are r²SCAN+rVV10's, unless a key names another method. An atom's number is its place in the cell, and a bonded neighbour is any atom within about 1.3 times the sum of the covalent radii, which at a saddle can be a mere contact. Energies count from the surface before the step, with any arriving gas far away. An imaginary wavenumber is from DFT's curvature along a direction that the optimiser's model gave, so its size is a lower limit. A slab's gap and edges are those of the whole thin slab at its k-points, surface states and underside included, so they aren't the material's own. Where a molecule has no bound empty level, its LUMO is a state of its box. The dipole is the whole cell's, and is positive where its positive end is on top. Positions are those of the molecule and the atoms that hold it, with the vacuum along +z."}, "known_errors": ["This method's transition states missed our check against measurements: r²SCAN+rVV10 put 18 of 19, mostly of small molecules on silicon and metals, lower against the gas than experiments do, and was off by 0.38 eV on average (76% of their mean size, or 3.7 decades in a rate at 250 °C), and rev-vdW-DF2 by 0.30 eV (59%). A second check judged r²SCAN+rVV10's mean errors by pass marks that we fixed beforehand. Its measurements are mostly of small molecules, and its desorptions mostly of weakly bound ones, near 200 K. The 55 free-energy barriers to desorption from metals were 22% off, mostly too high, which passes, but is no better than guessing one value for all (rev-vdW-DF2 was 30% off, mostly too low, and misses). Without Au and Ag r²SCAN+rVV10's error is 32%, which would miss. The 31 on bare oxides and graphite were 18% off, which passes (rev-vdW-DF2 was 29% off, and misses). The 20 prefactors of desorption were 1.5 decades off, mostly too high, which only just passes, but is no better than guessing one value for all. The 16 free-energy barriers to a first reaction on metals were 26% off, mostly too low, which misses (rev-vdW-DF2 was 26% off, mostly too low, and misses). The 14 free-energy barriers to a layer's decomposition on metals were 51% off, mostly too high, which misses, and is no better than guessing one value for all (rev-vdW-DF2 was 50% off, and misses). The worst was four times too high, in a perfect layer that left its fragments no free site, and 3 more layers gave no value. The 10 chances that a precursor reacts at a collision were 4.2 decades off, too high in 8, which misses, and is no better than guessing one value for all (rev-vdW-DF2 was 4.0 decades off, too high in 8, and misses). About half of those references are our estimates from the dose that saturates a face, whereas the calculation is for its best site. The 12 chances that H₂ or CH₄ reacts at a collision with a metal were 1.6 decades off, too high in 12, which passes (rev-vdW-DF2 was 1.0 decades off, too high in 10, and passes). The 43 full layers' densities were 27% off, which misses. On metals the outcome was right for 42 of 43 molecules that react on heating, and 18 of 27 that leave whole, which misses. Another 5 of its slowest cases hadn't ended. No rate was checked for a precursor of Mo, Ru or Hf, on a native oxide, or for any precursor on a layer.", "Outside the rates, energies are electronic ones, extrapolated to no smearing, with no zero-point, thermal or entropy terms and no spin–orbit coupling. They hold for this slab and coverage, and the slab's size wasn't varied for this case.", "The layer is one small, perfect patch, and its neighbours' rearranging adds noise to every energy. A molecule beside a gap, a step or an earlier loss may go much sooner. One that has made further bonds to the face or to its neighbours, which this layer leaves out, may go much later.", "These are calculated steps on ideal slabs, and no forecast of whether or where a film grows, even where the methods agree. A rule that we built on such steps called 22 of 50 published cases of selective deposition rightly (44%), where always saying “no selectivity” gets 25."], "doubts": ["A real native oxide is disordered, can have Cu(II) at its top, and has the metal beneath it. This slab has none of those, and no Cu that lacks a bond."], "binding": {"value": {"quantity": "adsorption energy, which is negative where it binds. With its sign turned it's the barrier to desorption, if none lies in the way of adsorption", "eV": {"r²SCAN+rVV10": -0.31, "HSE06-D3(BJ)": -0.07, "optB88-vdW": -0.16, "rev-vdW-DF2": -0.11}, "agreement": "The slab's 4 methods with dispersion agree on the sign, and span 0.24 eV, or 77% of r²SCAN+rVV10's value."}, "held_by": "1 hydrogen bond between its H and the face's O and 1 hydrogen bond between its O and the face's H", "shortest_distances_Å": {"its H to the face's O": 1.71, "its O to the face's H": 2.02}, "states": {"the surface alone": {"bonded_neighbours_Å": {"Cu96": "O75 1.84, O104 1.85, Cu87 2.78, Cu72 2.82", "O99": "H114 0.97, Cu83 1.85, Cu91 1.85"}, "bader_charges_e": {"Cu96": 0.59, "O99": -1.17}, "gap_eV": {"r²SCAN+rVV10": 1.16, "HSE06-D3(BJ)": 2.41}, "band_edges_from_the_vacuum_eV": {"r²SCAN+rVV10": {"highest_filled": -3.83, "lowest_empty": -2.67}, "HSE06-D3(BJ)": {"highest_filled": -4.59, "lowest_empty": -2.19}}, "dipole_e_Å": 0.27}, "the free molecule": {"bonded_neighbours_Å": {"O169": "H170 0.96, H171 0.96", "H171": "O169 0.96"}, "bader_charges_e": {"O169": -1.13, "H171": 0.57}, "homo_lumo_gap_eV": {"r²SCAN+rVV10": 7.22, "HSE06-D3(BJ)": 7.97}}, "the bound molecule": {"bonded_neighbours_Å": {"Cu96": "O75 1.89, O104 1.90, Cu87 2.67, Cu72 2.75, Cu88 2.76", "O99": "H114 0.97, Cu83 1.87, Cu91 1.87", "O169": "H170 0.96, H171 0.99", "H171": "O169 0.99"}, "bader_charges_e": {"Cu96": 0.63, "O99": -1.2, "O169": -1.24, "H171": 0.64, "sum over the atoms from the gas": -0.02}, "gap_eV": {"r²SCAN+rVV10": 1.14, "HSE06-D3(BJ)": 2.38}, "dipole_e_Å": 0.36}}, "vibrations": {"method": "r²SCAN+rVV10, harmonic, with imaginary wavenumbers written as negative", "moving_atoms": "H4O2", "zero_point_energy_less_the_reactants_eV": 0.11, "wavenumbers_per_cm": [3806, 3744, 3507, 3299, 1654, 871, 794, 772, 723, 663, 506, 459, 420, 312, 278, 220, 177, 122]}, "positions_Å": "Cu72 -1.61 14.91 11.88; O75 0.04 12.04 12.99; Cu83 2.97 13.40 13.82; Cu87 -2.86 13.26 13.89; Cu88 -0.34 16.44 13.88; Cu91 3.02 10.59 13.84; Cu96 -0.23 13.67 13.90; O99 2.90 12.01 15.06; O104 -0.69 15.08 15.09; H114 3.66 12.07 15.65; O169 0.33 12.24 15.80; H170 0.27 12.34 16.76; H171 1.29 12.09 15.62"}, "reactions": [{"sort": "the group's replacement by the co-reactant", "equation": "C₃H₉OSi* + H₂O → C₃H₁₀OSi + OH*", "outcome": "All the structures that it had calculated, on any proposed path, were then linked to their near neighbours. The top that is given is the highest structure on the lowest such chain from the whole molecule to a product of this sort, perhaps at another site. That product is the one given on the surface. The products apart are the first search's, at the same site. Any doubts or notes on a saddle or a path are the first search's.", "doubts": ["Its top is the highest structure on the lowest way through all that DFT's search calculated, and may be no true saddle.", "Some of these results are doubtful; see the notes after them."], "values": [{"quantity": "barrier, from the bound molecule to the approximate top", "eV": {"r²SCAN+rVV10": 0.76, "HSE06-D3(BJ)": 0.88, "optB88-vdW": 0.64, "rev-vdW-DF2": 0.6}, "agreement": "The slab's 4 methods with dispersion span 0.28 eV, or 37% of r²SCAN+rVV10's value."}, {"quantity": "energy of the approximate top, from the reactants apart", "eV": {"r²SCAN+rVV10": 0.45, "HSE06-D3(BJ)": 0.81, "optB88-vdW": 0.48, "rev-vdW-DF2": 0.5}, "agreement": "The slab's 4 methods with dispersion agree on the sign, and span 0.36 eV, or 80% of r²SCAN+rVV10's value."}, {"quantity": "reaction energy with all the products on the surface, from the reactants apart", "eV": {"r²SCAN+rVV10": -0.47, "HSE06-D3(BJ)": -0.34, "optB88-vdW": -0.47, "rev-vdW-DF2": -0.44}, "agreement": "The slab's 4 methods with dispersion agree on the sign, and span 0.13 eV, or 28% of r²SCAN+rVV10's value."}, {"quantity": "reaction energy with the by-product in the gas, from the reactants apart", "eV": {"r²SCAN+rVV10": 0.34, "HSE06-D3(BJ)": 0.54, "optB88-vdW": 0.42, "rev-vdW-DF2": 0.22}, "agreement": "The slab's 4 methods with dispersion agree on the sign, and span 0.32 eV, or 94% of r²SCAN+rVV10's value."}, {"quantity": "desorption energy of the by-product, which includes the surface's relaxation afterwards, with no barrier searched for", "eV": {"r²SCAN+rVV10": 0.81, "HSE06-D3(BJ)": 0.88, "optB88-vdW": 0.89, "rev-vdW-DF2": 0.67}, "agreement": "The slab's 4 methods with dispersion agree on the sign, and span 0.22 eV, or 27% of r²SCAN+rVV10's value."}], "states": [{"state": "the approximate top", "lengths_Å": {"H170–O102": 1.02, "O169–Cu86": 1.89, "O169–H170": 1.53, "O102–Cu86": 3.68, "O102–Cu94": 2.36}, "bonded_neighbours_Å": {"Cu86": "O169 1.89, O75 1.92, Cu94 2.47, Cu70 2.61, Cu62 2.65, Cu91 2.82", "Cu94": "O73 1.93, Cu86 2.47, Cu62 2.53, Cu70 2.72, Cu81 2.78", "O102": "H170 1.02, Si130 1.68", "O169": "H171 0.97, Cu86 1.89", "H170": "O102 1.02"}, "bader_charges_e": {"Cu86": 0.53, "Cu94": 0.49, "O102": -1.5, "O169": -1.18, "H170": 0.63}, "gap_eV": {"r²SCAN+rVV10": 0.87, "HSE06-D3(BJ)": 1.96}, "dipole_e_Å": 0.18}, {"state": "the surface after the step", "is": "a minimum", "lengths_Å": {"O169–Cu94": 1.85}, "bonded_neighbours_Å": {"Cu86": "O75 1.84, O169 1.85, Cu94 2.81", "Cu94": "O73 1.84, O169 1.85, Cu86 2.81", "O169": "H171 0.97, Cu94 1.85, Cu86 1.85"}, "bader_charges_e": {"Cu86": 0.58, "Cu94": 0.59, "O169": -1.16}, "gap_eV": {"r²SCAN+rVV10": 1.16, "HSE06-D3(BJ)": 2.4}, "band_edges_from_the_vacuum_eV": {"r²SCAN+rVV10": {"highest_filled": -3.89, "lowest_empty": -2.74}, "HSE06-D3(BJ)": {"highest_filled": -4.66, "lowest_empty": -2.26}}, "dipole_e_Å": 0.22, "other_bonds_since_the_reactants": "Cu86–O169 formed"}, {"state": "the products together on the surface", "bonded_neighbours_Å": {"Cu86": "O75 1.83, O169 1.83", "Cu94": "O73 1.85, O169 1.86, Cu85 2.74, Cu70 2.80, Cu61 2.83", "O102": "H170 0.98, Si130 1.66", "O169": "H171 0.96, Cu86 1.83, Cu94 1.86", "H170": "O102 0.98"}, "bader_charges_e": {"Cu86": 0.58, "Cu94": 0.6, "O102": -1.49, "O169": -1.17, "H170": 0.63}, "gap_eV": {"r²SCAN+rVV10": 1.15, "HSE06-D3(BJ)": 2.39}, "dipole_e_Å": 0.28}], "positions_Å": {"the approximate top": "Cu62 1.47 8.99 11.97; Cu70 -1.39 8.88 11.89; O73 0.06 6.02 13.01; O75 -0.01 11.94 12.87; Cu81 2.96 7.45 13.90; Cu86 -0.09 10.22 13.71; Cu91 2.69 10.53 13.95; Cu94 0.21 7.77 13.80; O102 -0.20 7.41 16.09; Si130 0.44 7.75 17.60; C131 1.76 6.52 18.04; H132 2.45 6.39 17.20; H133 2.33 6.89 18.90; H134 1.36 5.54 18.30; C135 1.18 9.47 17.58; H136 1.71 9.68 16.64; H137 1.91 9.59 18.39; H138 0.43 10.25 17.72; C139 -0.96 7.73 18.84; H140 -1.72 8.47 18.56; H141 -0.61 7.98 19.84; H142 -1.45 6.76 18.88; O169 -1.04 9.65 15.25; H170 -0.69 8.26 15.79; H171 -0.63 10.18 15.96", "the surface after the step": "O73 0.02 6.03 12.89; O75 0.03 11.96 12.93; Cu86 0.02 10.39 13.88; Cu94 0.02 7.57 13.87; O169 -0.02 8.97 15.08; H171 0.80 8.97 15.60"}, "notes_on_the_results": {"doubts": ["Its top has no imaginary vibration among the atoms that were moved, so it's very flat, or needs more of the face to move."]}}, {"sort": "the group's removal with the co-reactant", "equation": "C₃H₉Si* + H₂O → C₃H₁₀OSi + H*", "reacting_bonds": {"where_the_path's_search_began": "with its hydrogen going to an O atom bonded to two Cu and one Si, for the first molecule that was tried", "bonds_to_form": ["Si143–O169", "H170–O100"], "bonds_to_break": ["O169–H170", "Si143–O100"]}, "outcome": "One saddle was found on the path.", "values": [{"quantity": "barrier, from the bound molecule to the highest saddle", "eV": {"r²SCAN+rVV10": 1.37, "HSE06-D3(BJ)": 1.29, "optB88-vdW": 1.27, "rev-vdW-DF2": 1.21}, "agreement": "The slab's 4 methods with dispersion span 0.16 eV, or 12% of r²SCAN+rVV10's value."}, {"quantity": "energy of the highest saddle, from the reactants apart", "eV": {"r²SCAN+rVV10": 1.06, "HSE06-D3(BJ)": 1.22, "optB88-vdW": 1.11, "rev-vdW-DF2": 1.11}, "agreement": "The slab's 4 methods with dispersion agree on the sign, and span 0.16 eV, or 15% of r²SCAN+rVV10's value."}, {"quantity": "reaction energy with all the products on the surface, from the reactants apart", "eV": {"r²SCAN+rVV10": -0.32, "HSE06-D3(BJ)": -0.21, "optB88-vdW": -0.33, "rev-vdW-DF2": -0.33}, "agreement": "The slab's 4 methods with dispersion agree on the sign, and span 0.12 eV, or 38% of r²SCAN+rVV10's value."}, {"quantity": "reaction energy with the by-product in the gas, from the reactants apart", "eV": {"r²SCAN+rVV10": 0.51, "HSE06-D3(BJ)": 0.7, "optB88-vdW": 0.61, "rev-vdW-DF2": 0.4}, "agreement": "The slab's 4 methods with dispersion agree on the sign, and span 0.30 eV, or 59% of r²SCAN+rVV10's value."}, {"quantity": "desorption energy of the by-product, which includes the surface's relaxation afterwards, with no barrier searched for", "eV": {"r²SCAN+rVV10": 0.83, "HSE06-D3(BJ)": 0.91, "optB88-vdW": 0.94, "rev-vdW-DF2": 0.73}, "agreement": "The slab's 4 methods with dispersion agree on the sign, and span 0.21 eV, or 25% of r²SCAN+rVV10's value."}], "states": [{"state": "the saddle", "is": "a saddle", "energy_eV": 1.06, "lengths_Å": {"Si143–O169": 2.02, "H170–O100": 1.07, "O169–H170": 1.41, "Si143–O100": 1.87}, "angles_deg": {"H170–O169–Si143": 71, "O100–Si143–O169": 71, "O169–H170–O100": 131, "Si143–O100–H170": 84}, "imaginary_wavenumber_per_cm": 329, "bonded_neighbours_Å": {"O100": "H170 1.07, Si143 1.87, Cu84 1.88, Cu92 1.93", "Si143": "C144 1.87, C152 1.88, C148 1.90, O100 1.87, O169 2.02", "O169": "H171 0.96, Si143 2.02", "H170": "O100 1.07"}, "bader_charges_e": {"O100": -1.37, "Si143": 3.03, "O169": -1.33, "H170": 0.62}, "gap_eV": {"r²SCAN+rVV10": 1.14, "HSE06-D3(BJ)": 2.37}, "dipole_e_Å": 0.11}, {"state": "the path's end", "is": "a minimum", "energy_eV": -0.32, "lengths_Å": {"Si143–O169": 1.68, "H170–O100": 0.97, "O169–H170": 1.86, "Si143–O100": 3.51}, "bonded_neighbours_Å": {"O100": "H170 0.97, Cu84 1.83, Cu92 1.84", "Si143": "O169 1.68, C144 1.86, C148 1.86, C152 1.87", "O169": "H171 0.96, Si143 1.68", "H170": "O100 0.97"}, "bader_charges_e": {"O100": -1.19, "Si143": 3.04, "O169": -1.45, "H170": 0.61}, "gap_eV": {"r²SCAN+rVV10": 1.15, "HSE06-D3(BJ)": 2.4}, "dipole_e_Å": 0.43}, {"state": "the surface after the step", "is": "a minimum", "lengths_Å": {"H170–O100": 0.97}, "bonded_neighbours_Å": {"O100": "H170 0.97, Cu92 1.85, Cu84 1.85", "H170": "O100 0.97"}, "bader_charges_e": {"O100": -1.15, "H170": 0.56}, "gap_eV": {"r²SCAN+rVV10": 1.15, "HSE06-D3(BJ)": 2.4}, "band_edges_from_the_vacuum_eV": {"r²SCAN+rVV10": {"highest_filled": -3.89, "lowest_empty": -2.74}, "HSE06-D3(BJ)": {"highest_filled": -4.65, "lowest_empty": -2.26}}, "dipole_e_Å": 0.22}]}], "rates": {"about": "Rates are by transition-state theory, from each named method's energies on r²SCAN+rVV10's structures, with a value for each temperature. The spread is the range of the methods' logarithms. rev-vdW-DF2 and optB88-vdW are close kin, so their agreement shows little. Gases are ideal, with their translation, rigid rotation, symmetry number and spin. Calculated vibrations are r²SCAN+rVV10's harmonic ones, of the whole molecule and of the surface's light atoms that it engages. A small imaginary one counts as real, and any under 50 cm⁻¹ is raised to that. Estimated vibrations come from a rule of ours, which turns a gas's rigid motions into soft vibrations and is fitted to calculated ones, so their prefactors are only typical ones. On 919 calculated states, most of them outside that fit, it misses the free energy's thermal part by 12% on average (about 13-fold in a rate at 280 °C), and by far more with bulky ligands, so it's shifted to match a like calculated state where there is one. Every site is taken to cover 0.2 nm², to match the calculated one, to ignore its neighbours and to trap each molecule that strikes it while it's empty. Desorption follows from that by detailed balance. “At once” marks a constant over kT/h, about 10¹³ s⁻¹, where this theory fails and no spread is given. A reaction's rate is how fast an unreacted site is converted for good, if that were its only reaction. A layer's group that leaves as a molecule counts as lost only once it's in the gas. The rate includes the wait for a molecule, so it can't exceed the collisions, and methods that all reach that limit may still differ on the barrier. Tunnelling, other conformers and a weakly bound molecule's free gliding are left out, so the spread isn't the whole error. These are single steps on an ideal face, and not rates of growth. An estimate of a top's vibrations is raised by 0.18 eV at 500 K, which is the median excess of the calculated ones in like losses. Where a top has no imaginary vibration, its softest one is taken as the reaction's.", "celsius": [150, 250, 350, 450], "gas_pressure_Pa": 10, "log10_collisions_with_a_site_per_second": [4.8, 4.7, 4.7, 4.7], "the_whole_molecule": {"vibrations": "calculated", "entropy_of_adsorption_J_per_mol_K_at_250_C_and_1_bar": -151, "desorption": {"log10_rate_constant_per_second": {"r²SCAN+rVV10": ["at once", "at once", "at once", "at once"], "rev-vdW-DF2": ["at once", "at once", "at once", "at once"], "optB88-vdW": ["at once", "at once", "at once", "at once"], "HSE06-D3(BJ)": ["at once", "at once", "at once", "at once"]}}, "log10_share_of_sites_taken_if_it_did_not_react": {"r²SCAN+rVV10": [-9.2, -9.7, -10.1, -10.3], "rev-vdW-DF2": [-11.6, -11.7, -11.7, -11.7], "optB88-vdW": [-11.0, -11.2, -11.3, -11.3], "HSE06-D3(BJ)": [-12.0, -12.0, -12.0, -11.9], "spread": [2.8, 2.3, 1.9, 1.6]}}, "reactions": [{"equation": "C₃H₉OSi* + H₂O → C₃H₁₀OSi + OH*", "note": "An approximate top stands in for its transition state, so its rate is rough.", "vibrations": "calculated", "over_its_transition_state_from_the_bound_molecule": {"log10_prefactor_per_second_at_250_C": 13.0, "arrhenius_activation_energy_eV_at_250_C": {"r²SCAN+rVV10": 0.7, "rev-vdW-DF2": 0.55, "optB88-vdW": 0.59, "HSE06-D3(BJ)": 0.83}, "log10_rate_constant_per_second": {"r²SCAN+rVV10": [4.6, 6.2, 7.3, 8.1], "rev-vdW-DF2": [6.5, 7.7, 8.6, 9.2], "optB88-vdW": [6.0, 7.3, 8.2, 8.9], "HSE06-D3(BJ)": [3.1, 5.0, 6.3, 7.2], "spread": [3.4, 2.7, 2.3, 2.0]}}, "log10_reverse_rate_constant_per_second": {"r²SCAN+rVV10": [1.8, 3.8, 5.2, 6.2], "rev-vdW-DF2": [1.6, 3.6, 5.0, 6.0], "optB88-vdW": [1.5, 3.6, 5.0, 6.0], "HSE06-D3(BJ)": [-0.9, 1.6, 3.3, 4.6], "spread": [2.7, 2.2, 1.9, 1.6]}, "desorption_of_its_by_product": {"log10_prefactor_per_second_at_250_C": 17.9, "arrhenius_activation_energy_eV_at_250_C": {"r²SCAN+rVV10": 0.7, "rev-vdW-DF2": 0.56, "optB88-vdW": 0.78, "HSE06-D3(BJ)": 0.77}, "log10_rate_constant_per_second": {"r²SCAN+rVV10": [9.5, 11.1, 12.2, 13.0], "rev-vdW-DF2": [11.2, 12.5, "at once", "at once"], "optB88-vdW": [8.6, 10.4, 11.6, 12.4], "HSE06-D3(BJ)": [8.7, 10.5, 11.7, 12.5], "spread": [2.6, 2.1, null, null]}}, "log10_chance_that_a_colliding_molecule_reacts_before_it_leaves": {"r²SCAN+rVV10": [-9.3, -8.2, -7.4, -6.8], "rev-vdW-DF2": [-9.9, -8.7, -7.8, -7.2], "optB88-vdW": [-9.8, -8.6, -7.7, -7.1], "HSE06-D3(BJ)": [-13.7, -11.7, -10.4, -9.4], "spread": [4.4, 3.5, 3.0, 2.6]}, "log10_rate_per_site_per_second_if_it_were_the_only_reaction": {"r²SCAN+rVV10": [-4.6, -3.5, -2.7, -2.2], "rev-vdW-DF2": [-5.1, -4.0, -3.1, -2.5], "optB88-vdW": [-5.0, -3.8, -3.0, -2.4], "HSE06-D3(BJ)": [-8.9, -7.0, -5.7, -4.7], "spread": [4.3, 3.5, 3.0, 2.5]}}, {"equation": "C₃H₉Si* + H₂O → C₃H₁₀OSi + H*", "vibrations": "calculated and estimated", "over_its_transition_state_from_the_bound_molecule": {"log10_prefactor_per_second_at_250_C": 13.3, "log10_rate_constant_per_second": {"r²SCAN+rVV10": [-3.6, -0.4, 1.8, 3.4], "rev-vdW-DF2": [-1.8, 1.1, 3.1, 4.5], "optB88-vdW": [-2.5, 0.5, 2.6, 4.1], "HSE06-D3(BJ)": [-2.7, 0.4, 2.5, 4.0], "spread": [1.8, 1.5, 1.3, 1.1]}}, "log10_rate_per_site_per_second_if_it_were_the_only_reaction": {"r²SCAN+rVV10": [-12.8, -10.1, -8.2, -6.8], "rev-vdW-DF2": [-13.4, -10.6, -8.6, -7.2], "optB88-vdW": [-13.4, -10.6, -8.7, -7.2], "HSE06-D3(BJ)": [-14.7, -11.6, -9.5, -7.9], "spread": [1.9, 1.5, 1.3, 1.1]}}]}, "run_times": ["r²SCAN+rVV10 relaxation, with the learned potential PET-MAD choosing the steps, 16 runs (156 to 171 atoms): 64 to 558 s each on 16 vCPUs (AMD EPYC, Intel Xeon).", "r²SCAN+rVV10 single point, with a search for lower electronic states, 28 runs (156 to 171 atoms): 135 to 606 s each on 16 vCPUs (AMD EPYC, Intel Xeon).", "r²SCAN+rVV10 relaxation of a molecule in the DFT code, with the learned potential PET-MAD choosing the steps, 4 runs (3 to 15 atoms): 14 to 103 s each on 8 vCPUs (AMD EPYC, Intel Xeon).", "r²SCAN+rVV10 single point of a molecule in the DFT code, with a search for lower electronic states, 4 runs (3 to 15 atoms): 15 to 137 s each on 8 vCPUs (AMD EPYC, Intel Xeon).", "search for the step's paths with the learned potential PET-MAD and D3(BJ), 2 runs (171 atoms): 5,954 to 6,016 s each on 32 vCPUs (AMD EPYC).", "r²SCAN+rVV10 search for saddles and their ends in the DFT code, with the learned potential PET-MAD choosing the steps, 3 runs (171 atoms): 1,218 to 2,070 s each on 16 vCPUs (AMD EPYC).", "anneals by molecular dynamics, and relaxations with a learned potential, and not DFT, 3 runs (156 atoms): 55 to 57 s each on one shared H100.", "rev-vdW-DF2 single point of a molecule in the DFT code, with a search for lower electronic states, 4 runs (3 to 15 atoms): 9 to 27 s each on 8 vCPUs (AMD EPYC).", "optB88-vdW single point of a molecule in the DFT code, with a search for lower electronic states, 4 runs (3 to 15 atoms): 16 to 95 s each on 8 vCPUs (AMD EPYC, Intel Xeon).", "HSE06-D3(BJ) single point of a molecule in the DFT code, with a search for lower electronic states, 4 runs (3 to 15 atoms): 10 to 33 s each on 8 vCPUs (AMD EPYC).", "rev-vdW-DF2 single point, with a search for lower electronic states, 3 runs (168 to 171 atoms): 75 to 174 s each on 16 vCPUs (AMD EPYC, Intel Xeon).", "optB88-vdW single point, with a search for lower electronic states, 3 runs (168 to 171 atoms): 108 to 169 s each on 16 vCPUs (AMD EPYC, Intel Xeon).", "HSE06-D3(BJ) single point, with a search for lower electronic states (168 atoms): 31 s on one H200.", "rev-vdW-DF2 single points on 3 structures in the DFT code, with a search for lower electronic states (171 atoms): 364 s on 16 vCPUs (AMD EPYC).", "optB88-vdW single points on 3 structures in the DFT code, with a search for lower electronic states (171 atoms): 301 s on 16 vCPUs (AMD EPYC).", "HSE06-D3(BJ) single points on 3 structures in the DFT code, with a search for lower electronic states (171 atoms): 86 s on one H200.", "rev-vdW-DF2 single points on 4 structures in the DFT code, with a search for lower electronic states (171 atoms): 480 s on 16 vCPUs (Intel Xeon).", "optB88-vdW single points on 4 structures in the DFT code, with a search for lower electronic states (171 atoms): 391 s on 16 vCPUs (AMD EPYC).", "HSE06-D3(BJ) single points on 4 structures in the DFT code, with a search for lower electronic states (171 atoms): 104 s on one H200.", "rev-vdW-DF2 single points on 6 structures in the DFT code, with a search for lower electronic states (171 atoms): 425 s on 16 vCPUs (AMD EPYC).", "optB88-vdW single points on 6 structures in the DFT code, with a search for lower electronic states (171 atoms): 741 s on 16 vCPUs (AMD EPYC).", "HSE06-D3(BJ) single points on 6 structures in the DFT code, with a search for lower electronic states (171 atoms): 129 s on one H200.", "r²SCAN+rVV10 force constants by finite differences in the DFT code, 12 runs (156 to 171 atoms): 213 to 1,288 s each on 16 vCPUs (AMD EPYC, Intel Xeon).", "r²SCAN+rVV10 force constants by finite differences in the DFT code, 2 runs (3 to 15 atoms): 57 to 673 s each on 8 vCPUs (AMD EPYC, Intel Xeon).", "HSE06-D3(BJ) single point, with a search for lower electronic states, 2 runs (171 atoms): 549 to 924 s each on 16 vCPUs (AMD EPYC, Intel Xeon)."]}